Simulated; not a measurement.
{"formula": "K2Ti(OH)6", "space_group": "R-3", "property": "spin–orbit splittings at the band edges", "method": {"name": "r²SCAN with spin–orbit coupling", "program": "dft", "known_error": "In our tests on 11 semiconductors with no atom heavier than tellurium, r²SCAN's split-off energies were typically 5% under the measured ones (in Carrier and Wei, arXiv:cond-mat/0403409), while its gaps are usually too narrow, and its spin splittings have had only one test against measurement (Sakano et al., arXiv:1205.3005)."}, "notes": ["The bands, and so the gap, were made self-consistent with spin–orbit coupling, with no atom moved.", "The crystal has an inversion, which with time reversal keeps every level twofold, so no band's spins are split.", "Coordinates of k are in the reciprocal axes of the conventional cell.", "The remaining notes are on the crystal's structure and ground state.", "In a wide-gap oxide of Ti, V, Nb, Ta, Mo or W, the gap in r²SCAN+rVV10 is typically 0 to 15% below the measured edge of absorption, by our tests."], "values": {"r²SCAN_gap_without_the_coupling_eV": 3.61, "r²SCAN_gap_with_the_coupling_eV": 3.61, "valence_top_at": "zone-boundary point k = (0, 0, 1.5)", "conduction_bottom_at": "zone-boundary point k = (0.5, 0, 0.5)", "valence_spin_splitting_meV": 0, "valence_spin_splitting_coefficient_α_eV_Å": 0, "conduction_spin_splitting_meV": 0, "conduction_spin_splitting_coefficient_α_eV_Å": 0}, "structure": {"cell": {"a": 6.386, "c": 14.092}, "sites": [["K", "6c", 0, 0, 0.3477], ["Ti", "3a", 0, 0, 0], ["O", "18f", -0.0217, 0.2423, 0.0801], ["H", "18f", -0.0034, 0.7679, 0.8529]], "relaxed_in": "r²SCAN+rVV10", "starting_structure": "a guess, made by putting other elements into a known structure and scaling its cell"}, "ground_state": {"method": "r²SCAN+rVV10", "program": "dft", "energy_above_hull_meV_per_atom": 61, "magnetic_order": "none"}, "notes_on_the_results": {"notes": ["Without the coupling, neither edge is a threefold level that lies clear of the other bands, so no split-off energy is given."]}, "run_times": {"this_property": ["r²SCAN single point (15 atoms, 4×4×4 k-mesh): 7 s on 4 vCPUs (Intel Xeon).", "r²SCAN single point (15 atoms, 7×7×7 k-mesh): 5 s on 16 vCPUs (AMD EPYC).", "r²SCAN single point with band energies (15 atoms, 4×4×4 k-mesh, bands at 82 k-points): 6 s on 16 vCPUs (Intel Xeon).", "r²SCAN single point with band energies, 2 runs (15 atoms, 4×4×4 k-mesh): 16 s (bands at 29 k-points) and 21 s (bands at 55 k-points) on 4 vCPUs (Intel Xeon).", "r²SCAN+SOC single point with band energies (15 atoms, 4×4×4 k-mesh, with a search for the band edges over many further k-points): 8 s on 16 vCPUs (Intel Xeon).", "Together these used 8.0 vCPU-minutes."]}}